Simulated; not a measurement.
{"formula": "LaMg6Si2", "space_group": "P4/mmm", "property": "electric field gradients and quadrupole couplings", "method": {"name": "r²SCAN", "program": "dft", "known_error": "In our tests on 74 crystals, 83 quadrupole couplings of various elements lay typically 10% from the measured ones, and within 25% four times in five, though small ones can be far off."}, "notes": ["The gradients are for atoms at rest. Vzz is the tensor's principal value of largest size. A coupling is the size of eQVzz/h, for the isotope's tabulated quadrupole moment Q (Stone, IAEA, INDC(NDS)-0833, 2021). A site's number counts its element's sites in the structure's order."], "caution": "Some of these results are doubtful; see the notes after them.", "values": {"sites": {"La": {"Vzz_1e21_V_per_m2": 4.86, "asymmetry": 0.0, "Vzz_axis": "along c", "isotope": "139La", "quadrupole_coupling_size_MHz": 24.2, "highest_NQR_line_MHz": 5.19}, "Mg1": {"Vzz_1e21_V_per_m2": -0.18, "asymmetry": 0.0, "isotope": "25Mg", "quadrupole_coupling_size_MHz": 0.865, "highest_NQR_line_MHz": 0.26}, "Mg2": {"Vzz_1e21_V_per_m2": -0.59, "asymmetry": 0.0, "isotope": "25Mg", "quadrupole_coupling_size_MHz": 2.84, "highest_NQR_line_MHz": 0.851}, "Mg3": {"Vzz_1e21_V_per_m2": 0.64, "asymmetry": 0.21, "isotope": "25Mg", "quadrupole_coupling_size_MHz": 3.1, "highest_NQR_line_MHz": 0.921}, "Si": {"Vzz_1e21_V_per_m2": 2.3, "asymmetry": 0.0}}}, "structure": {"cell": {"a": 4.352, "c": 10.446}, "sites": [["La", "1a", 0, 0, 0], ["Mg", "1b", 0, 0, 0.5], ["Mg", "1d", 0.5, 0.5, 0.5], ["Mg", "4i", 0, 0.5, 0.2741], ["Si", "2h", 0.5, 0.5, 0.1141]], "relaxed_in": "r²SCAN", "starting_structure": "a calculated one from the Alexandria database"}, "ground_state": {"method": "r²SCAN", "program": "dft", "energy_above_hull_meV_per_atom": 16, "magnetic_order": "none"}, "notes_on_the_results": {"notes": ["At Mg1, Mg2, Mg3 and Si, a coarser mesh of k-points may change the gradient by up to a quarter, or by 0.04 × 10²¹ V/m² where it is small."]}, "run_times": {"this_property": ["r²SCAN single point with electric field gradients (9 atoms, 1,960 k-points): 10 s on 16 vCPUs (AMD EPYC).", "r²SCAN single point with electric field gradients (9 atoms, 968 k-points): 17 s on 4 vCPUs (AMD EPYC).", "Together these used 3.8 vCPU-minutes."]}}